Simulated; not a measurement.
{"formula": "Li2CoW2O8", "space_group": "P-1", "property": "electronic permittivity and Born charges", "method": {"name": "HSE06 perturbation theory, with the ions held, on the structure from r²SCAN+U (U = 2.3 eV on Co and 3 eV on W), in its magnetic order", "program": "dft", "known_error": "In our tests of HSE06 on 15 magnetic insulators, beside four in which it gave no value or didn't finish, the electronic permittivity was typically 6% from the measured one, and no crystal's mean error was much over 10%, except in two compounds of Eu, whose values were 20 and 51% too high."}, "notes": ["The indices and the reflectance, at normal incidence, hold well below the gap and above the vibrations, and the polarisability is by Clausius and Mossotti's relation. A single permittivity is a mean over directions, and the single index and the reflectance follow from the mean electronic permittivity. The principal indices are listed lowest first, and the birefringence is their spread.", "Tensors have x along a and y in the plane of a and b, and a Born tensor is that of the atom at its site's listed position, with a row for each direction of the field. An element's sites are numbered in the structure's order.", "The structure's stability wasn't tested in HSE06.", "The values leave out spin–orbit coupling.", "The remaining notes are on the crystal's structure and ground state.", "In our tests on oxides, the gap in r²SCAN with a U missed measured ones by 0.5 eV on average, and was about as often too wide as too narrow.", "r²SCAN+U can choose the wrong magnetic order, or give one to a crystal that really has none."], "structure": {"cell": {"a": 4.924, "b": 5.623, "c": 5.865, "alpha": 108.88, "beta": 91.54, "gamma": 115.61}, "sites": [["Li", "2i", 0.4692, 0.9301, 0.2549], ["Co", "1a", 0, 0, 0], ["W", "2i", 0.2366, 0.4657, 0.6658], ["O", "2i", 0.0137, 0.7522, 0.1922], ["O", "2i", 0.0507, 0.7215, 0.6663], ["O", "2i", 0.4571, 0.2769, 0.5432], ["O", "2i", 0.4697, 0.2414, 0.0781]], "relaxed_in": "r²SCAN+U (U = 2.3 eV on Co and 3 eV on W)", "starting_structure": "a measured one from the Crystallography Open Database"}, "values": {"electronic_permittivity": 4.21, "refractive_index": 2.05, "principal_refractive_indices": [2.003, 2.032, 2.116], "birefringence": 0.113, "reflectance_below_the_gap": 0.119, "electronic_polarisability_Å3_per_formula_unit": 16.8, "electronic_permittivity_tensor": [[4.37, 0.14, 0.12], [0.14, 4.07, 0.04], [0.12, 0.04, 4.18]], "born_charges_e": [{"site": "Li", "mean": 1.3, "tensor": [[1.25, -0.11, 0.03], [0.04, 1.48, 0.13], [-0.19, 0.2, 1.16]]}, {"site": "Co", "mean": 2.7, "tensor": [[2.14, 0.43, -0.38], [0.05, 3.08, 0.16], [0.35, 0.27, 2.87]]}, {"site": "W", "mean": 5.76, "tensor": [[6.72, 0.33, 0.33], [0.29, 4.85, 0.05], [0.02, -0.11, 5.71]]}, {"site": "O1", "mean": -1.96, "tensor": [[-1.42, -0.72, 0.33], [-0.85, -2.89, 1.1], [0.4, 1.14, -1.57]]}, {"site": "O2", "mean": -2.34, "tensor": [[-2.87, 0.82, -0.72], [0.72, -1.6, -0.35], [-0.58, -0.25, -2.56]]}, {"site": "O3", "mean": -2.04, "tensor": [[-3.02, 0.26, 1.0], [0.32, -1.57, 0], [0.99, 0.06, -1.53]]}, {"site": "O4", "mean": -2.06, "tensor": [[-1.74, -0.8, -0.77], [-0.56, -1.8, -1.01], [-0.81, -1.16, -2.65]]}]}, "ground_state": {"method": "r²SCAN+U", "program": "dft", "energy_above_hull_meV_per_atom": 0, "magnetic_order": "antiferromagnetic"}, "run_times": {"this_property": ["HSE06 single point (26 atoms, 12 k-points, spin-polarised): 3.7 min on 16 vCPUs (AMD EPYC).", "HSE06 DFPT permittivity and Born charges with their ground state (26 atoms, 12 k-points, further k-points of its own for the field's response, spin-polarised): 4.6 min on 16 vCPUs (AMD EPYC).", "Together these used 2.2 vCPU-hours."]}}